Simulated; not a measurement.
{"step": "SiH3Cl* → SiH3* + Cl*", "covered_by": "Si*, 3 in the cell, or 2.6 a nm²", "face": "NiSi(111)", "about": "Part of a network of reactions for the thermal atomic layer deposition of NiSi on itself. The slab was cut from the crystal at rev-vdW-DF2's lattice (a = 5.156, b = 3.364, c = 5.600 Å), and is 8.2 Å thick, with its lowest 57% of atoms held and Ni and Si outermost. In rev-vdW-DF2 it had the lowest surface energy, by only 1 to 3%, of 39 endings of 9 low-index faces that aren't polar, each in its smallest cell, at chemical potentials midway between those of the film's equilibria with its two neighbouring solids. In rev-vdW-DF2's tests of this slab with Cl, CO and an adatom, a finer k-mesh than the energies' moved an energy of adsorption by up to 0.01 eV (0.8%), a wider cell (where the site was the same) by 0.009 eV (0.7%), and more held layers by 0.03 eV (2.3%), where the percentages are of those energies' mean size.", "method": "Plane-wave PAW DFT in our DFT code. rev-vdW-DF2 made the structures and vibrations, from starts that learned potentials proposed, and r²SCAN+rVV10, optB88-vdW and RPBE are single points on those structures. optB88-vdW is close kin to rev-vdW-DF2, so their agreement shows little. RPBE has no dispersion, so it binds large fragments too weakly, to the slab and to each other. A star marks what is adsorbed. Energies are electronic, with no zero-point energy unless they say so. PET-MAD ran with D3 dispersion. The slab is Ni42Si48, with its lowest 51 atoms held, in a cell of 1.16 nm² by 27.5 Å, with a dipole correction. Its k-mesh is 2×2 shifted for structures and 3×3 shifted for energies, which are extrapolated from a Gaussian smearing of 0.2 eV. Each energy had a search for lower electronic states. rev-vdW-DF2's also tested for a magnet, and the other methods have spin only where it found one. In a bond or a structure the slab's atoms are marked (s) and the layer's (l), and z is from the slab's highest atom under the layer alone. Atoms count as bonded within 1.22 times the sum of their covalent radii plus 0.1 Å, and hollows of different stacking aren't told apart. Wavenumbers are with the slab held still, so by the reduced mass the stretch of a bond to one of its atoms is too low, by up to about half where that atom is much the lighter. The layer is held still too, so the stretch of a heavy atom's bond to one of its light atoms can be several times too low. The layer serves as the surface. Its atoms stay near their places in the lowest arrangement found in which all touch the slab, and none of the slab's moves by over about 1.8 Å. Each energy is taken against that layer alone. Whatever the equation names is added to the whole layer. Whether such a layer would form, or last at a process's temperature, isn't tested here. Each reactant and product is at its lowest found, in a cell of its own with the whole layer. But SiH3Cl* was sought by landing the free molecule, so a lower form may lie behind a barrier. A path may pass through such a form, and the values still count from the given one.", "the_layer_alone_in_rev-vdW-DF2": {"copies_by_their_bonds": {"Si to 2 Ni and 3 Si": 3}}, "search": "The learned potential PET-MAD began 18 scans and 40 guesses with the bonds half made, and refined the lowest. DFT tried 1 of its lowest paths, and a lower one may exist. Moves between sites are taken to be faster than the step.", "known_errors": ["Against 15 barriers of small molecules on Ru, Rh, Ir and NiAl, derived from measurements (three are those of functionals that match molecular beams, one of them RPBE), the mean absolute error was 0.41 eV (46% of the mean size) in rev-vdW-DF2, 0.50 (55%) in r²SCAN+rVV10, 0.35 (39%) in optB88-vdW and 0.16 (18%) in RPBE. On average rev-vdW-DF2 put the 7 from the gas 0.56 eV (77%) too low, the 5 splittings on the surface 0.29 eV (31%) too low and the 3 recombinations 0.28 eV (22%) too high. In rev-vdW-DF2, 29 differences between them of over 0.2 eV (0.87 on average) were 58% off, and 86% had the right sign. So rev-vdW-DF2 missed our pass mark (0.2 eV and 25%, with differences under 50% off and 85% right in sign). RPBE met it. Trends between faces are barely tested. No measured case had a halogen, a precursor or a large ligand, or was on Mo or a silicide.", "That check is of clean faces. Among spectators only two values were checked, water's binding among O on Ru and CO's barrier to burning among O on Rh (with 0.44 of a layer, against the measured 0.5), and the mean absolute error was 0.18 eV (20% of the mean size) in rev-vdW-DF2, 0.33 (37%) in r²SCAN+rVV10, 0.18 (21%) in optB88-vdW and 0.27 (30%) in RPBE. These are too few for a pass.", "A lower arrangement may exist. A fragment that is no step's reactant has seldom had such a start.", "Of 161 random states and tops on covered faces, a search twice as long from another seed found one lower by over 0.1 eV for 29 (18%), by 1.12 eV at most, and only a higher one for 25. It found one for 1 of the 2 that had none.", "In 14 random cases with no spin in the narrower cells, VASP's r²SCAN+rVV10 gave the saddles' heights over their two ends within 0.008 eV of this program's on average (1.0% of their mean size), and 0.04 eV at worst."], "outcome": "On the lowest proposed path DFT couldn't converge this step's saddle, so the barrier is only an estimate, which may be too high or too low. The top is no stationary point: DFT relaxed it with its reacting coordinates held where PET-MAD's path was highest, and with springs on any other bond within the adsorbate that was about to part. ", "top_above_the_reactants_eV": {"clean": {"r²SCAN+rVV10": 0.44, "optB88-vdW": 0.55, "RPBE": 0.61}}, "top_above_the_free_molecule_eV": {"clean": {"r²SCAN+rVV10": 0.08, "RPBE": 0.79}}, "top_above_the_products_eV": {"clean": {"r²SCAN+rVV10": 1.97, "optB88-vdW": 1.85, "RPBE": 1.88}}, "reaction_energy_eV": {"covered": {"rev-vdW-DF2": -0.77, "r²SCAN+rVV10": -0.91, "optB88-vdW": -0.74, "RPBE": -0.77, "range": "0.17 eV, 21% of their mean size (0.17 eV without RPBE)", "signs": "agree"}, "clean": {"rev-vdW-DF2": -1.33, "r²SCAN+rVV10": -1.53, "optB88-vdW": -1.3, "RPBE": -1.27}}, "in_rev-vdW-DF2": {"apart": {"SiH3Cl*": "no bond to the slab", "Cl*": "Cl to 1 Si", "SiH3*": "Si to 1 Si"}, "at_the_top": {"bonds_to_the_slab_Å": {"Si1–Ni(s)": [2.36], "Si1–Si(s)": [2.87], "H3–Ni(s)": [1.54]}, "own_bonds_Å": {"Si1–H2": 1.49, "Si1–H3": 1.77, "Si1–H4": 1.49, "Si1–Cl5": 2.15}, "bader_charge_e": -0.15, "bader_charges_e": {"Si1": 2.22, "H2": -0.64, "H3": -0.36, "H4": -0.63, "Cl5": -0.73}, "work_function_eV": {"the_layer_alone": 4.85, "with_it": 4.93}, "wavenumbers_cm-1": "28 50 89 104 214 366 410 462 759 818 844 969 1613 2139 2162"}}, "notes": ["SiH3Cl* is taken as it lands from the gas, with no full bond from its Si to the slab. A form with one may be much lower, and may be the one in which it lands on another face.", "The two faces' tops are bound in unlike ways, so their difference includes a change of path.", "In RPBE the reactant lies above the free molecule at this structure, so barriers and rates from that state mean little there."], "run_times": ["a search for a fragment's layers with the learned potential PET-MAD (111 atoms): 1,681 s on 16 vCPUs (AMD EPYC).", "anneals by molecular dynamics, and relaxations with a learned potential, and not DFT (93 atoms): 109 s on one shared H100.", "relaxations with a learned potential, and not DFT (93 atoms): 1 s on one shared H100.", "rev-vdW-DF2 relaxation of a slab in our DFT code, 3 runs (93 atoms): 56 to 74 s each on 16 vCPUs (AMD EPYC).", "rev-vdW-DF2 single point on a slab in our DFT code, with a search for lower electronic states, 4 runs (93 to 98 atoms): 30 to 419 s each on 16 vCPUs (AMD EPYC).", "a search for a fragment's poses with the learned potential PET-MAD (98 atoms): 332 s on 16 vCPUs (Intel Xeon).", "a search for a step's saddles with the learned potential PET-MAD (98 atoms): 2,100 s on 16 vCPUs (AMD EPYC).", "rev-vdW-DF2 search for a saddle and its ends in our DFT code, with the learned potential PET-MAD choosing the steps (98 atoms): 4,391 s on 16 vCPUs (Intel Xeon).", "r²SCAN+rVV10 single point on a slab in our DFT code, with a search for lower electronic states, 2 runs (93 to 98 atoms): 234 to 434 s each on 16 vCPUs (AMD EPYC, Intel Xeon).", "optB88-vdW single point on a slab in our DFT code, with a search for lower electronic states, 2 runs (93 to 98 atoms): 40 to 59 s each on 16 vCPUs (AMD EPYC).", "RPBE single point on a slab in our DFT code, with a search for lower electronic states, 2 runs (93 to 98 atoms): 44 to 83 s each on 16 vCPUs (AMD EPYC, Intel Xeon).", "rev-vdW-DF2 force constants of an adsorbate by finite differences in our DFT code (98 atoms): 323 s on 16 vCPUs (AMD EPYC)."]}